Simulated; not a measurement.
{"subject": "A step of wet etching: the Al–O bond of Al(OH)F(H₂O)–OAl(OH)₂(H₂O), attacked in water by HF with H₃O⁺, with 3 further water molecules", "context": "The cluster is a free molecule that stands for one site of Al₂O₃, with no lattice to hold it. A metal starts with at most four neighbours here, fewer than it has in many solids, and so may react far more easily than its film. Its levels include its uptake of water, which is taken to be fast, so they aren't like for like with a nonmetal's. It can take up only the case's own few waters, which it shares with any second metal, so it may still have too few. The etchant is met in acidified HF. Clusters and etchants are crossed systematically, so this needn't be a workable etch, and one step's rate isn't a film's etch rate.", "cluster_smiles": "[OH][Al]([OH])(<-[OH2])[O:2][Al:1]([OH])(<-[OH2])[F]", "etchant_smiles": "[FH:3].[OH3+]", "numbered_atoms": "1 is the centre, 2 leaves it, and 3 or an atom like it attacks. Protons on N, O, S and halogens are free to move, so the names are of the starting forms.", "total_charge": 1, "method": {"search": "A learned potential (OrbMol-v2), with a correction for the solvent that we fitted to DFT, searched at random for the complexes, intermediates and saddles, with protons passing directly or by way of the other molecules. It kept only paths on which the named etchant breaks the named bond, though a water may bind the centre too, and which leave the cluster's other bonds whole. So an attack by another of the molecules, on another bond or on a capping group may be faster. It also left out structures with a further bridge to a metal, which can be much lower. Most of that search ran on a quicker network that we taught to copy the potential, which then refined the lowest. A second search tried more of the waters on each metal, and other ways of sharing them and their protons, at the minima and saddles of the likelier paths, and a third did so again at those that then seemed to decide the barrier. DFT converged those that seemed clearly lower, and ωB97M-V chose among them. B3LYP-D4 binds each of a metal's ligands about 10 kJ/mol more weakly than ωB97M-V. That, and its liking for H₃O⁺, were then allowed for in choosing those forms, the paths and the side wells. All structures are closed shells, so no path by way of radicals, or of the solid's own electrons and holes, was searched.", "structures_and_vibrations": "B3LYP-D4 in PySCF, in a C-PCM continuum of water with SMD's radii (but at least 2 Å for metals), then converged the lowest candidates, followed each saddle downhill to both its ends by relaxations in short steps, and gave the vibrations, by differences of its forces. Its basis is def2-SVP on H to F, and def2-TZVP on heavier atoms without the main groups' f functions, with diffuse functions on N, chalcogens and halogens. Every structure, vibration and energy here is from DFT or beyond. ", "energies": "Final energies are single points by PySCF, in the def2-TZVPD basis with density fitting, in SMD's continuum of water at 25 °C, with SMD18's radii for Br and I and at least 2 Å for each metal. Elements past Kr have def2's scalar-relativistic core potentials, and there is no other relativity, no spin–orbit coupling and no counterpoise correction. The second continuum is C-PCM, with 1.2 times the van der Waals radii (1.32 Å for H, and at least 2.4 Å for metals) and no surface tensions. The values in a vacuum are on the same structures. There most ions with two or more negative charges don't bind their last electrons, which only the basis holds in. CCSD(T) is a composite estimate of its basis limit in a vacuum, with ωB97M-V's solvation energy added: Hartree–Fock in quadruple zeta, MP2's correlation extrapolated from triple and quadruple zeta (both by PySCF), and Psi4's DLPNO-CCSD(T) less its local MP2 in triple zeta, with its normal cut-offs, but for a tight one on pairs and looser ones on triples. The bases are jun-cc-pV(n+d)Z for H, B to F and Al to Cl, cc-pwCVnZ for the d block, and aug-cc-pwCVnZ less its highest diffuse shell for the heavier p block, with core potentials from Cu on. The d block's outer cores and the heavier p block's d shells are correlated, and other cores are frozen. On 14 small reactions of ours, the local approximation was 0.014 eV (0.6% of their mean size) from canonical CCSD(T) on average, and at most 0.04 eV (3%), and bound every complex a little too weakly.", "charges_and_bond_orders": "Charges, Wiberg's bond orders (both in intrinsic atomic orbitals) and frontier levels are ωB97M-V's in SMD. Atoms are numbered by their lines in that point's own structure, and angles are in degrees.", "free_energies": "A free energy adds to each method's energy the zero-point and thermal terms of a rigid rotor and harmonic oscillator, with Grimme's free-rotor entropy for soft modes, at 1 mol/L. Each state is the lowest arrangement that was found for it, with no symmetry number or entropy of conformers, so values are for one bond. Changes of conformer and of hydrogen bonds, the moves of protons away from an intermediate's centre or within the reactants' and products' complexes, and a metal's uptake of water are all taken to be fast.", "barriers_and_rates": "The barrier is the largest rise in free energy along the path, from the separate reactants, their complex, or any intermediate that is reached before that rise's top. B3LYP-D4, with estimated thermal terms, judges which minima off the path are so reached. But where such a minimum seemed deep enough to raise the barrier, and its way in lay within about 30 kJ/mol of that top, ωB97M-V at 25 °C settles it for all methods. Every method's barrier is along the path that is lowest by ωB97M-V, which needn't be its own lowest. Rates are Eyring's, with no tunnelling or recrossing. The continuum is that of pure water at 25 °C at every temperature, which is a rough stand-in for a hot or concentrated bath, and its own entropy is counted in the energy. Bringing molecules together costs a gas's entropy here, so a barrier from the separate reactants probably grows too fast with temperature, by roughly 15 kJ/mol in 100 K, and these rates give no reliable activation energy."}, "known_errors": "These calculations missed their check against measurements, in every method. On 31 measured rates of molecules in water, ωB97M-V's barriers are 13 kJ/mol (17%) off on average, which is over a hundredfold in rate. It orders 49 of 53 clearly different pairs of molecules' rates rightly, but its differences are about as far off as the measured ones are large. Against 19 etch rates of Si, Ge and their compounds, each taken as one site's barrier, it's 27 kJ/mol (30%) off, and orders only 16 of 21 clear pairs rightly, so it doesn't predict selectivities. Its 22 activation energies are 30 kJ/mol (51%) too low on average. No molecule tested an oxidation, fluoride's attack on Si, or any bond of Si or Ge but Si–O, and nothing tested HfO₂, ZrO₂, a low-k film or any III–V compound but AlN. For metals, ωB97M-V's barriers are 15 kJ/mol (29%) too low on average for eight exchanges on dissolved Al and Ga. Against nine etch rates of metals' oxides they are 44 (54%) too low, and order only 8 of 14 clear pairs rightly. In our own tests, three new searches in place of the one, with an earlier and less thorough way of following them up, moved 102 barriers by 4 kJ/mol (6%) on average, 13 of them by over 10, and by at most 26. Converging and vibrating the structures again in a triple-zeta basis on every atom moved 21 smaller cases' barriers by 1.2 kJ/mol (1.4%) on average, and by at most 4. The forces leave out the grid's response. Adding it, on a finer grid, moved 34 structures' free energies by 0.3 kJ/mol on average (0.4% of a typical barrier), and by at most 3.", "separate_reactants": {"about": "The zero of every level is the cluster alone at 1 mol/L, and the etchant together with its waters at 1 mol/L, each in the continuum. That leaves out the coming together of HF and H₃O⁺ from a dilute bath, whose free energy is +21 kJ/mol by ωB97M-V at 1 mol/L, from three waters round each. The cluster's form has OH(Al) and OH(Al)(Al) in place of the named form's O(Al)(Al) and OH₂(Al), since none was found that is clearly lower by ωB97M-V. Its metal has taken up no more water there, so the other levels include any that it then binds.", "cluster": {"centre": "Al6", "centre's_charge": 1.63, "centre's_neighbours": [{"atoms": "Al6–O5", "group": "OH(Al), which leaves", "length_ang": 1.831, "bond_order": 0.42, "charge": -0.9, "hydrogen_bonds_accepted": 0}, {"atoms": "Al6–O7", "group": "OH", "length_ang": 1.731, "bond_order": 0.67, "charge": -0.99, "hydrogen_bonds_accepted": 0, "angle_from_the_leaving_atom": 112}, {"atoms": "Al6–O8", "group": "OH", "length_ang": 1.767, "bond_order": 0.54, "charge": -0.9, "hydrogen_bonds_accepted": 1, "angle_from_the_leaving_atom": 100}, {"atoms": "Al6–F9", "group": "F", "length_ang": 1.7, "bond_order": 0.56, "charge": -0.66, "hydrogen_bonds_accepted": 0, "angle_from_the_leaving_atom": 107}], "highest_filled_eV": -11.064, "lowest_empty_eV": 0.418}, "etchant_with_its_waters": {"molecules": "HF + H₃O⁺ + 3 H₂O", "highest_filled_eV": -12.274, "imaginary_modes_counted_as_real_per_cm": ["30i"]}}, "mechanism": "binding first: the metal takes a new group, beside its waters or in place of one, and the bond breaks afterwards", "lowest_path_found": [{"point": "the reactants' complex", "molecules": "Al₂H₁₂O₈F⁺ + HF + 2 H₂O", "free_energy_at_25_C_kJ_per_mol": {"ωB97M-V": -84.1, "PBE0-D3(BJ)": -73.3, "r²SCAN-D4": -83.6, "LC-ωPBE-D3(BJ)": -78.4, "ωB97M-V in C-PCM": -101.1}, "energy_without_thermal_terms_by_ωB97M-V_kJ_per_mol": -167.6, "centre": "Al6", "centre's_charge": 1.53, "centre's_neighbours": [{"atoms": "Al6–O5", "group": "OH(Al), which leaves", "length_ang": 1.885, "bond_order": 0.38, "charge": -0.89, "hydrogen_bonds_accepted": 0}, {"atoms": "Al6–O7", "group": "OH₂", "length_ang": 1.947, "bond_order": 0.36, "charge": -0.72, "hydrogen_bonds_accepted": 0, "angle_from_the_leaving_atom": 91}, {"atoms": "Al6–O8", "group": "OH₂", "length_ang": 1.94, "bond_order": 0.36, "charge": -0.72, "hydrogen_bonds_accepted": 0, "angle_from_the_leaving_atom": 87}, {"atoms": "Al6–F9", "group": "F", "length_ang": 1.742, "bond_order": 0.5, "charge": -0.69, "hydrogen_bonds_accepted": 0, "angle_from_the_leaving_atom": 177}, {"atoms": "Al6–O11", "group": "OH₂", "length_ang": 1.937, "bond_order": 0.36, "charge": -0.71, "hydrogen_bonds_accepted": 0, "angle_from_the_leaving_atom": 88}, {"atoms": "Al6–O14", "group": "OH₂", "length_ang": 1.955, "bond_order": 0.35, "charge": -0.71, "hydrogen_bonds_accepted": 0, "angle_from_the_leaving_atom": 87}]}, {"point": "saddle 1", "what": "Between the two ends of its descents, Al6–F10 forms.", "unstable_mode_per_cm": "119i", "that_mode_mostly_changes": ["Al6–F10"], "free_energy_at_25_C_kJ_per_mol": {"ωB97M-V": -61.1, "PBE0-D3(BJ)": -43.6, "r²SCAN-D4": -58.0, "LC-ωPBE-D3(BJ)": -53.8, "ωB97M-V in C-PCM": -68.4}, "energy_without_thermal_terms_by_ωB97M-V_kJ_per_mol": -145.5, "centre": "Al6", "centre's_charge": 1.56, "centre's_neighbours": [{"atoms": "Al6–O5", "group": "OH(Al), which leaves", "length_ang": 1.814, "bond_order": 0.44, "charge": -0.88, "hydrogen_bonds_accepted": 0}, {"atoms": "Al6–O8", "group": "OH", "length_ang": 1.739, "bond_order": 0.67, "charge": -0.98, "hydrogen_bonds_accepted": 0, "angle_from_the_leaving_atom": 117}, {"atoms": "Al6–F9", "group": "F", "length_ang": 1.739, "bond_order": 0.49, "charge": -0.64, "hydrogen_bonds_accepted": 1, "angle_from_the_leaving_atom": 100}, {"atoms": "Al6–F10", "group": "F", "length_ang": 2.617, "bond_order": 0.12, "charge": -0.64, "hydrogen_bonds_accepted": 1, "angle_from_the_leaving_atom": 79}, {"atoms": "Al6–O13", "group": "OH", "length_ang": 1.77, "bond_order": 0.55, "charge": -0.93, "hydrogen_bonds_accepted": 1, "angle_from_the_leaving_atom": 106}]}, {"point": "intermediate 1", "what": "an intermediate with the bond whole, and a new group other than water on the metal", "molecules": "Al₂H₁₅O₉F₂⁺ + H₂O", "free_energy_at_25_C_kJ_per_mol": {"ωB97M-V": -108.9, "PBE0-D3(BJ)": -80.5, "r²SCAN-D4": -103.4, "LC-ωPBE-D3(BJ)": -97.4, "ωB97M-V in C-PCM": -127.7}, "energy_without_thermal_terms_by_ωB97M-V_kJ_per_mol": -202.2, "centre": "Al6", "centre's_charge": 1.51, "centre's_neighbours": [{"atoms": "Al6–O5", "group": "OH(Al), which leaves", "length_ang": 1.887, "bond_order": 0.39, "charge": -0.88, "hydrogen_bonds_accepted": 0}, {"atoms": "Al6–O7", "group": "OH₂", "length_ang": 1.928, "bond_order": 0.36, "charge": -0.75, "hydrogen_bonds_accepted": 0, "angle_from_the_leaving_atom": 92}, {"atoms": "Al6–O8", "group": "OH₂", "length_ang": 1.977, "bond_order": 0.33, "charge": -0.74, "hydrogen_bonds_accepted": 0, "angle_from_the_leaving_atom": 86}, {"atoms": "Al6–F9", "group": "F", "length_ang": 1.756, "bond_order": 0.49, "charge": -0.69, "hydrogen_bonds_accepted": 0, "angle_from_the_leaving_atom": 173}, {"atoms": "Al6–F10", "group": "F", "length_ang": 1.796, "bond_order": 0.44, "charge": -0.66, "hydrogen_bonds_accepted": 1, "angle_from_the_leaving_atom": 89}, {"atoms": "Al6–O14", "group": "OH₂", "length_ang": 2.012, "bond_order": 0.31, "charge": -0.69, "hydrogen_bonds_accepted": 0, "angle_from_the_leaving_atom": 88}]}, {"point": "saddle 2", "what": "Between the two ends of its descents, Al6–O5 breaks.", "unstable_mode_per_cm": "43i", "that_mode_mostly_changes": ["O5–Al6"], "free_energy_at_25_C_kJ_per_mol": {"ωB97M-V": -71.6, "PBE0-D3(BJ)": -54.0, "r²SCAN-D4": -67.2, "LC-ωPBE-D3(BJ)": -62.0, "ωB97M-V in C-PCM": -90.6}, "energy_without_thermal_terms_by_ωB97M-V_kJ_per_mol": -160.3, "centre": "Al6", "centre's_charge": 1.59, "centre's_neighbours": [{"atoms": "Al6–O5", "group": "OH(Al), which leaves", "length_ang": 2.94, "bond_order": 0.08, "charge": -0.91, "hydrogen_bonds_accepted": 1}, {"atoms": "Al6–O7", "group": "OH", "length_ang": 1.768, "bond_order": 0.55, "charge": -0.91, "hydrogen_bonds_accepted": 1, "angle_from_the_leaving_atom": 74}, {"atoms": "Al6–O8", "group": "OH", "length_ang": 1.768, "bond_order": 0.55, "charge": -0.92, "hydrogen_bonds_accepted": 1, "angle_from_the_leaving_atom": 74}, {"atoms": "Al6–F9", "group": "F", "length_ang": 1.72, "bond_order": 0.54, "charge": -0.68, "hydrogen_bonds_accepted": 0, "angle_from_the_leaving_atom": 180}, {"atoms": "Al6–F10", "group": "F", "length_ang": 1.708, "bond_order": 0.54, "charge": -0.67, "hydrogen_bonds_accepted": 0, "angle_from_the_leaving_atom": 75}]}, {"point": "the products' complex", "molecules": "AlH₈O₄F₂⁺ + AlH₅O₄ + 2 H₂O", "free_energy_at_25_C_kJ_per_mol": {"ωB97M-V": -94.0, "PBE0-D3(BJ)": -78.0, "r²SCAN-D4": -89.3, "LC-ωPBE-D3(BJ)": -83.9, "ωB97M-V in C-PCM": -109.3}, "energy_without_thermal_terms_by_ωB97M-V_kJ_per_mol": -174.5, "centre": "Al6", "centre's_charge": 1.54, "centre's_neighbours": [{"atoms": "Al6–O5", "group": "OH(Al), which leaves", "length_ang": 3.917, "bond_order": 0, "charge": -0.92, "hydrogen_bonds_accepted": 1}, {"atoms": "Al6–O7", "group": "OH₂", "length_ang": 1.999, "bond_order": 0.32, "charge": -0.69, "hydrogen_bonds_accepted": 0}, {"atoms": "Al6–O8", "group": "OH₂", "length_ang": 1.974, "bond_order": 0.33, "charge": -0.69, "hydrogen_bonds_accepted": 0}, {"atoms": "Al6–F9", "group": "F", "length_ang": 1.746, "bond_order": 0.48, "charge": -0.7, "hydrogen_bonds_accepted": 0}, {"atoms": "Al6–F10", "group": "F", "length_ang": 1.778, "bond_order": 0.43, "charge": -0.64, "hydrogen_bonds_accepted": 1}, {"atoms": "Al6–O11", "group": "OH₂", "length_ang": 1.914, "bond_order": 0.38, "charge": -0.73, "hydrogen_bonds_accepted": 0}, {"atoms": "Al6–O13", "group": "OH₂", "length_ang": 1.913, "bond_order": 0.38, "charge": -0.72, "hydrogen_bonds_accepted": 0}]}], "barrier": {"at_25_C_kJ_per_mol": {"ωB97M-V": 37.3, "PBE0-D3(BJ)": 29.7, "r²SCAN-D4": 36.1, "LC-ωPBE-D3(BJ)": 35.5, "ωB97M-V in C-PCM": 37.1}, "range_over_the_methods_kJ_per_mol": 7.6, "that_range_as_percent_of_ωB97M-V's_barrier": 20, "by_ωB97M-V_it_runs": "from intermediate 1 to saddle 2", "its_parts_by_ωB97M-V_kJ_per_mol": {"energy_in_a_vacuum": 104.8, "the_continuum": -63.0, "zero_point_energy": -3.5, "thermal_enthalpy": -1.0, "minus_T_times_entropy": -0.1}, "the_same_rise_by_the_structures'_B3LYP-D4_kJ_per_mol": 20.7}, "rates": [{"celsius": 25, "barrier_by_ωB97M-V_kJ_per_mol": 37.3, "log10_of_the_rate_per_second_with_1_mol_per_L_of_etchant_with_its_parts_together": {"ωB97M-V": 6.3, "PBE0-D3(BJ)": 7.6, "r²SCAN-D4": 6.5, "LC-ωPBE-D3(BJ)": 6.6, "ωB97M-V in C-PCM": 6.3}}, {"celsius": 80, "barrier_by_ωB97M-V_kJ_per_mol": 37.6, "log10_of_the_rate_per_second_with_1_mol_per_L_of_etchant_with_its_parts_together": {"ωB97M-V": 7.3, "PBE0-D3(BJ)": 8.4, "r²SCAN-D4": 7.5, "LC-ωPBE-D3(BJ)": 7.6, "ωB97M-V in C-PCM": 7.3}}], "net_reaction": {"about": "That bond's reaction with the neutral reagent, between separate molecules in the continuum with no explicit water, each at 1 mol/L but for water, which is pure. The form of [OH][Al]([OH])(<-[OH2])[O][Al]([OH])(<-[OH2])[F] that is used has OH(Al) and OH(Al)(Al) in place of the named form's O(Al)(Al) and OH₂(Al), since none was found that is clearly lower by ωB97M-V. Against eight measured equilibria, ωB97M-V's net reactions are 28 kJ/mol (109%) too favourable for the four in which HF replaces a borate's OH, and 6 (47%) off on average for the rest. Against the NBS tables (Wagman et al., J. Phys. Chem. Ref. Data 11, Suppl. 2, 1982), ωB97M-V in SMD hydrates a lone HF 14 kJ/mol (43%) too weakly, and a water 4 kJ/mol (16%) too strongly, which by itself makes the side with HF too high.", "smiles": "F + [OH][Al]([OH])(<-[OH2])[O][Al]([OH])(<-[OH2])[F] >> [OH][Al](<-[OH2])([F])[F] + [OH][Al]([OH])([OH])<-[OH2]", "free_energy_at_25_C_kJ_per_mol": {"ωB97M-V": -19.5, "PBE0-D3(BJ)": -11.6, "r²SCAN-D4": -14.7, "LC-ωPBE-D3(BJ)": -15.4, "CCSD(T)": -21.8, "ωB97M-V in C-PCM": -7.1}, "energy_without_thermal_terms_by_ωB97M-V_kJ_per_mol": -2.6}, "starts_in_the_search": 10815, "series": ["M(OH)F(H₂O)–OM(OH)₂(H₂O), in which what changes is the element M", "Al(OH)F(H₂O)–OAl(OH)₂(H₂O) with each etchant"], "structures_ang": {"the separate cluster": ["O 0.188 0.718 1.629", "Al 0.192 -1.062 1.179", "O -1.092 -1.933 1.940", "O 1.684 -1.847 1.555", "O -0.029 -0.816 -0.615", "Al -0.517 0.610 -1.654", "O 0.521 0.800 -3.027", "O -0.513 1.889 -0.435", "F -2.091 0.299 -2.218", "H -0.220 1.012 2.460", "H -2.003 -1.649 1.789", "H 2.509 -1.476 1.215", "H 0.140 -1.624 -1.130", "H 1.460 0.973 -2.879", "H -0.104 1.355 0.838", "H -0.126 2.751 -0.647"], "the reactants' complex": ["O -2.209 1.587 -1.021", "Al -0.556 1.247 -1.458", "O -0.324 0.050 -2.724", "O 0.530 2.630 -1.740", "O 0.187 0.550 0.027", "Al 1.118 -1.039 0.429", "O 1.368 -1.426 -1.463", "O 0.824 -0.611 2.298", "F 2.005 -2.466 0.888", "F 2.753 2.223 -1.028", "O -0.569 -1.981 0.286", "O -1.566 0.183 2.968", "O -2.753 -0.501 0.598", "O 2.757 0.027 0.437", "H -2.843 1.896 -1.683", "H -1.095 -0.453 -3.024", "H 1.755 2.439 -1.374", "H 0.475 3.148 -2.556", "H 2.265 -1.291 -1.807", "H 1.172 -1.256 2.933", "H -0.100 -0.338 2.612", "H 0.191 1.170 0.774", "H -1.429 -1.476 0.400", "H -0.664 -2.841 0.722", "H 0.735 -0.932 -2.086", "H -1.966 -0.282 3.719", "H -2.115 -0.059 2.182", "H -2.702 0.276 -0.024", "H -3.639 -0.882 0.502", "H 3.604 -0.436 0.339", "H 2.792 0.845 -0.126"], "saddle 1": ["O 1.491 0.230 -2.128", "Al 0.646 0.374 -0.384", "O 0.956 2.316 -0.450", "O 0.357 -1.535 -0.448", "O -0.198 0.533 1.289", "Al -0.483 -0.670 2.617", "O 2.284 0.163 0.453", "O -0.253 -0.126 4.252", "F -2.206 -0.862 2.496", "F 2.118 -0.403 2.726", "O -1.024 0.700 -1.252", "O -3.085 -0.363 -0.031", "O 0.116 -2.222 2.010", "O -0.527 0.073 -3.865", "H 2.154 0.903 -2.353", "H 0.193 2.906 -0.579", "H -0.391 -1.849 -0.980", "H -1.083 0.503 -2.217", "H 2.248 -0.123 1.579", "H 0.883 0.146 -2.912", "H 0.675 0.043 4.467", "H -0.667 1.374 1.404", "H -1.844 0.318 -0.801", "H -2.834 -0.530 0.905", "H 2.958 -0.369 0.007", "H 1.507 2.713 0.245", "H -3.878 0.193 0.008", "H 0.259 -1.950 0.483", "H 1.026 -2.408 2.287", "H -0.775 -0.789 -4.236", "H -0.622 0.711 -4.591"], "intermediate 1": ["O -0.267 1.094 2.003", "Al -0.036 -0.552 1.246", "O 0.508 -2.289 0.469", "O -1.797 -0.799 0.777", "O 0.549 0.231 -0.356", "Al -0.263 1.410 -1.586", "O -2.001 0.647 -1.249", "O -0.572 2.594 -0.032", "F -0.901 2.653 -2.649", "F 0.081 0.232 -2.898", "O -0.075 -2.328 -2.103", "O 1.851 -0.564 1.952", "O -0.373 -1.585 2.928", "O 1.534 2.285 -1.814", "H -0.458 2.083 0.857", "H 0.299 -2.380 -0.513", "H -2.014 0.021 -0.406", "H -2.050 -1.704 0.550", "H -2.727 1.281 -1.154", "H -0.973 1.164 2.659", "H -0.015 3.385 0.015", "H 1.274 -0.250 -0.776", "H 0.503 -2.859 -2.672", "H 0.000 -1.401 -2.438", "H 0.193 -3.093 0.911", "H 2.232 0.311 2.135", "H 2.519 -1.060 1.450", "H 0.222 -1.446 3.683", "H -1.280 -1.553 3.274", "H 2.332 1.780 -1.586", "H 1.705 2.695 -2.678"], "saddle 2": ["O -0.341 1.089 1.322", "Al 0.081 -0.504 0.343", "O 0.516 -2.220 -0.500", "O -1.653 -0.502 -0.474", "O 0.814 0.415 -1.021", "Al -0.713 2.748 -1.950", "O -1.775 1.352 -2.176", "O -0.300 3.066 -0.261", "F -1.605 4.115 -2.495", "F 0.660 2.685 -2.963", "O 0.935 -1.358 -2.965", "O 1.770 -0.608 1.338", "O -0.722 -1.563 1.772", "O 1.054 -1.532 3.772", "H -0.355 1.936 0.731", "H 0.681 -2.135 -1.484", "H -1.757 0.237 -1.195", "H -1.970 -1.333 -0.859", "H -2.666 1.535 -2.506", "H -1.133 1.098 1.881", "H -0.581 3.914 0.109", "H 1.628 0.898 -0.832", "H 0.976 -0.544 -2.382", "H 1.830 -1.477 -3.317", "H -0.073 -2.978 -0.357", "H 2.484 -1.110 0.913", "H 1.727 -0.913 2.280", "H -0.229 -1.632 2.632", "H -1.657 -1.404 1.979", "H 0.958 -0.921 4.520", "H 1.415 -2.353 4.144"], "the products' complex": ["O 1.086 -0.940 2.034", "Al 1.304 -2.147 0.776", "O 1.402 -3.758 1.405", "O -0.142 -2.035 -0.365", "O 2.623 -1.487 -0.186", "Al 0.456 1.717 -0.803", "O 0.912 2.338 -2.647", "O -1.378 2.403 -1.059", "F 0.939 3.303 -0.257", "F -0.066 0.217 -1.602", "O -0.094 1.129 0.934", "O -2.522 -2.144 0.648", "O 2.221 1.023 -0.558", "O -2.714 0.529 1.344", "H 0.620 -1.190 2.844", "H 1.411 -4.506 0.793", "H -1.072 -2.130 0.038", "H -0.149 -1.188 -0.899", "H 1.167 1.670 -3.304", "H -1.490 3.366 -1.114", "H -1.928 2.015 -1.759", "H 2.881 -1.938 -1.001", "H 0.387 0.361 1.380", "H -1.061 0.963 1.075", "H 1.558 3.060 -2.719", "H -2.668 -1.219 0.960", "H -2.571 -2.695 1.445", "H 2.407 0.024 -0.431", "H 2.813 1.512 0.035", "H -3.304 1.025 0.754", "H -3.031 0.724 2.240"]}, "run_times": ["search by a learned potential (OrbMol-v2) plus a model of solvation (31 atoms): 998 s on 32 vCPUs (AMD EPYC).", "convergence of saddles, with the descents to their ends, by B3LYP-D4 in C-PCM water, in PySCF, 4 runs (31 atoms): 513 to 723 s each on 16 vCPUs (AMD EPYC, Intel Xeon).", "relaxation of the lowest candidates by B3LYP-D4 in C-PCM water, in PySCF, 5 runs (31 atoms): 222 to 612 s each on 16 vCPUs (AMD EPYC, Intel Xeon).", "search by a learned potential (OrbMol-v2) plus a model of solvation, 8 runs (15 to 31 atoms): 55 to 2,056 s each on 16 vCPUs (AMD EPYC, Intel Xeon).", "vibrations by B3LYP-D4 in C-PCM water, in PySCF, 6 runs (31 atoms): 613 to 1,056 s each on 32 vCPUs (AMD EPYC, Intel Xeon).", "def2-TZVPD single points in PySCF, in four functionals in SMD water, and in ωB97M-V also in C-PCM and a vacuum, 9 runs (31 atoms): 728 to 1,099 s each on 8 vCPUs (AMD EPYC, Intel Xeon).", "relaxation of the lowest candidates by B3LYP-D4 in C-PCM water, in PySCF, 2 runs (16 atoms): 153 to 244 s each on 8 vCPUs (AMD EPYC).", "vibrations by B3LYP-D4 in C-PCM water, in PySCF, 2 runs (16 atoms): 199 to 243 s each on 16 vCPUs (AMD EPYC).", "def2-TZVPD single points in PySCF, in four functionals in SMD water, and in ωB97M-V also in C-PCM and a vacuum, 6 runs (2 to 16 atoms): 11 to 351 s each on 4 vCPUs (AMD EPYC).", "relaxation of the lowest candidates by B3LYP-D4 in C-PCM water, in PySCF, 8 runs (2 to 15 atoms): 12 to 165 s each on 4 vCPUs (AMD EPYC, Intel Xeon).", "vibrations by B3LYP-D4 in C-PCM water, in PySCF, 4 runs (2 to 15 atoms): 7 to 311 s each on 4 vCPUs (AMD EPYC).", "search by a learned potential (OrbMol-v2) plus a model of solvation, 3 runs (2 to 10 atoms): 11 to 229 s each on 4 vCPUs (AMD EPYC)."]}